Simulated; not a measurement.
{"formula": "Hf3ZrZn2", "space_group": "P4/mmm", "property": "Bader charges", "method": {"name": "r²SCAN, with Bader's analysis of the density", "program": "our DFT code", "known_error": "In our tests on over 100 crystals, our DFT code's and VASP's mean charges of an element differed by 0.01 e in the median, and by about 0.3 e at most, in perchlorates, where our DFT code's match a calculation with all the electrons."}, "notes": ["Sites are numbered by element in the order of the structure's list, and are given only where an element's atoms differ by 0.05 e or more.", "A Bader charge is not an oxidation state: in a salt it's usually smaller, and in an alloy it also counts how the atoms share the space.", "Our own script averages the atoms' charges, and gives any maximum of the density on a bond between two like atoms of a non-metal or metalloid to those atoms.", "Electrons between the atoms, as in an electride, count as an atom's unless the density has a maximum there.", "The values leave out spin–orbit coupling."], "values": {"mean_charges_e": {"Hf": 0.57, "Zr": 0.54, "Zn": -1.13}, "charges_of_unlike_sites_e": {"Hf1": 1.08, "Hf2": 0.32}, "mean_basin_volumes_Å3": {"Hf": 19.6, "Zr": 19.3, "Zn": 19.4}}, "structure": {"cell": {"a": 3.235, "c": 11.183}, "sites": [["Hf", "1a", 0, 0, 0], ["Hf", "2g", 0, 0, 0.3071], ["Zr", "1d", 0.5, 0.5, 0.5], ["Zn", "2h", 0.5, 0.5, 0.1518]], "relaxed_in": "r²SCAN", "starting_structure": "a calculated one from the Alexandria database"}, "ground_state": {"method": "r²SCAN", "program": "our DFT code", "energy_above_hull_meV_per_atom": 59, "magnetic_order": "none"}, "run_times": {"this_property": ["Our DFT code, r²SCAN single point with Bader charges (6 atoms, 726 k-points): 22 s on 4 vCPUs (AMD EPYC)."]}}